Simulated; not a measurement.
{"formula": "BeSe", "space_group": "F-43m", "property": "relaxed structure and ground state", "method": {"name": "HSEsol", "program": "dft", "in_general": "The crystal is relaxed with density functional theory in a plane-wave PAW code, using HSEsol, a hybrid of PBEsol with a quarter of exact exchange at short range, with spin. DFT starts from a learned potential's guess (PET-MAD or PET-OMat) where that lies near the starting structure, and from the starting structure too where the guess goes far. A few collinear magnetic orders are tried wherever a moment survives, and the relaxation keeps the starting symmetry unless such an order lowers it. All this is at 0 K, for perfectly ordered crystals, without zero-point energy, spin–orbit coupling, a Hubbard U or long-range dispersion forces. Here r²SCAN relaxes each crystal first and searches its magnetic orders. HSEsol then relaxes it again on a coarser k-mesh, and its energy is corrected to the usual mesh by the change that r²SCAN shows between the two. In HSE06, where we tested it, that leaves an error of about 2 meV per atom in an insulator, and up to 20 in a metal. Where both functionals give a crystal no moments and a gap of over 0.15 eV, and r²SCAN shows that the coarser mesh displaces its structure, that is corrected in the same way.", "caveats": ["HSEsol keeps HSE06's screening length, which HSE06's authors chose partly by its agreement with 13 solids' measured band gaps, and this crystal may have been among them."]}, "values": {"volume_Å3_per_atom": 16.77, "density_g_per_cm3": 4.36, "formation_energy_eV_per_atom": -0.961, "band_gap_eV": 3.33, "least_direct_gap_eV": 5.46, "magnetic_order": "none"}, "structure": {"cell": {"a": 5.119}, "sites": [["Be", "4a", 0, 0, 0], ["Se", "4c", 0.25, 0.25, 0.25]], "relaxed_in": "HSEsol", "starting_structure": "a calculated one from the Materials Project", "before_relaxation": {"space_group": "F-43m", "cell": {"a": 5.168}, "sites": [["Be", "4a", 0, 0, 0], ["Se", "4c", 0.25, 0.25, 0.25]]}}, "notes_on_the_results": {"notes": ["Relaxed BeSe: space group F-43m, 2 atoms in the primitive cell, 16.77 Å³ per atom, 4.36 g/cm³", "Neighbours: Be has 4 Se at 2.22 Å [BeSe₄ tetrahedron]. Se has 4 Be at 2.22 Å. The shortest Be–Be distance is 3.62 Å.", "Formation energy: −0.961 eV per atom, from hcp Be (space group P6_3/mmc) and trigonal Se (space group P3_121).", "Magnetism: no moments.", "r²SCAN had relaxed the crystal to 17.20 Å³ per atom.", "Band gap (HSEsol): 3.33 eV, indirect, from Γ to X. The least direct gap is 5.46 eV, at Γ. On this structure r²SCAN's gap is 3.07 eV, and its least direct gap is 5.24 eV."]}, "run_times": {"this_calculation": ["r²SCAN single point, 4 runs (2 atoms): from 2 s (5×5×5 k-mesh) to 5 s (10×10×10 k-mesh) on 4 vCPUs, summing to 15 s.", "r²SCAN relaxation (2 atoms, 7×7×7 k-mesh, 3 steps): 3 s on 4 vCPUs (Intel Xeon).", "HSEsol relaxation (2 atoms, 5×5×5 k-mesh, 4 steps): 15 s on 16 vCPUs (AMD EPYC).", "r²SCAN single point with band energies, 3 runs (2 atoms, 7×7×7 k-mesh): from 1 s (bands at 72 k-points) to 1 s (bands at 11 k-points) on 4 vCPUs (AMD EPYC), summing to 3 s.", "HSEsol single point with band energies (2 atoms, 5×5×5 k-mesh, bands at 2 k-points): 4 s on 16 vCPUs (AMD EPYC).", "Together these used 6.5 vCPU-minutes."]}}